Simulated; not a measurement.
{"formula": "NaGdTi2O6", "space_group": "Pmn2_1", "property": "magnetic ordering temperature, exchange couplings and magnons", "method": {"name": "r²SCAN fit to collinear orders' energies, with a classical Monte Carlo", "program": "The DFT code and UppASD 6.0.2", "known_error": "Our tests had too few crystals with such spins to give its error."}, "notes": ["These values belong to the calculated collinear order, which may well not be the real one, and another order would have others.", "The couplings are from the energies of collinear orders, with the relaxed crystal held. 18 runs were made, in cells of up to 40 atoms. The k-meshes have 18 to 36 points.", "The model leaves out anisotropy, which can hold a collinear order against a small gain.", "The Curie–Weiss temperature is much rougher than an ordering temperature, and can have the wrong sign where couplings compete.", "A coupling's neighbours are the number of such pairs that an atom of its first site has, on average.", "With the same couplings, quantum spins S would have mean-field and Curie–Weiss temperatures (S + 1)/S times as large as these classical ones.", "The model leaves out the spins' dipolar energy, which matters where they order at a few kelvin.", "The remaining notes are on the crystal's structure and ground state.", "The gap in r²SCAN is typically 20 to 30% too narrow, by our tests.", "r²SCAN can choose the wrong magnetic order, or give one to a crystal that really has none."], "caution": "The crystal's structure or ground state is in some doubt; see the notes after the results.", "structure": {"cell": {"a": 7.603, "b": 5.49, "c": 5.33}, "sites": [["Na", "2a", 0, 0.2197, 0], ["Gd", "2a", 0, 0.6868, 0.4839], ["Ti", "4b", 0.2474, 0.2361, 0.4848], ["O", "2a", 0, 0.2696, 0.5727], ["O", "2a", 0, 0.7718, 0.9108], ["O", "4b", 0.2035, 0.9493, 0.3027], ["O", "4b", 0.2126, 0.4613, 0.2186]], "relaxed_in": "r²SCAN", "starting_structure": "a calculated one from the Materials Project"}, "values": {"curie_temperature_K": null, "mean_field_temperature_K": null, "curie_weiss_temperature_K": 0.72, "model_keeps_the_order": false, "magnon_bandwidth_meV": null, "mean_spins_with_what_they_induce_μB": {"Gd": 7.0}, "chief_couplings": [{"pair": "Gd–Gd", "distance_Å": 5.08, "neighbours": 4, "J_meV": -0.01}, {"pair": "Gd–Gd", "distance_Å": 5.33, "neighbours": 2, "J_meV": 0.05}, {"pair": "Gd–Gd", "distance_Å": 5.49, "neighbours": 2, "J_meV": 0.02}, {"pair": "Gd–Gd", "distance_Å": 5.78, "neighbours": 4, "J_meV": 0.02}, {"pair": "Gd–Gd", "distance_Å": 7.6, "neighbours": 2, "J_meV": 0.0}, {"pair": "Gd–Gd", "distance_Å": 7.65, "neighbours": 2, "J_meV": 0.0}]}, "ground_state": {"method": "r²SCAN", "program": "dft", "energy_above_hull_meV_per_atom": 26, "magnetic_order": "ferromagnetic", "kind_of_order_is_decided_in_this_method": false}, "notes_on_the_results": {"notes": ["They are fitted to E = −Σ J e·e over pairs of unit vectors, so a positive J favours parallel spins. There are 7 couplings, out to 9.3 Å, which take in those of longer bonds. Of the couplings, 1 is too small to tell from none, and taken as none. The fit has no separate term for 3 bonds within that reach, the shortest at 7.65 Å, so their couplings are either missing or taken in by others. The fit misses the energies by 0.00 meV per spin, where those energies span 0.18 meV per spin.", "All of one atom's couplings add up to: Gd +0.19 meV.", "Cooled in UppASD, the model ends in a spiral with a period of about 22 Å, 0.01 meV per spin below this order. That gain is 10.0% of the cooled state's energy. In that state the Gd–Gd pairs at 5.08 Å that are parallel in this order have a mean cosine of −0.49, and the Gd–Gd pairs at 5.49 Å that are parallel in this order have a mean cosine of 0.00.", "In a classical Monte Carlo (UppASD) the cooled state orders at 0.46 K, against 0.80 K in mean field. Since that state isn't the collinear order that was calculated, neither of its temperatures is given as a value.", "The remaining notes are on the crystal's structure and ground state.", "The crystal lies 26 meV per atom above another structure of this formula, one from our own calculations in space group Pmc2_1.", "The magnetic order is undecided, since the lowest states are too close to rank with confidence."]}, "run_times": {"this_property": ["r²SCAN single point, 15 runs (40 atoms, spin-polarised): from 18 s to 52 s (both of those: 24 k-points) on 16 vCPUs, summing to 6.8 min.", "r²SCAN single point, 3 runs (spin-polarised): from 35 s (20 atoms, 36 k-points) to 64 s (40 atoms, 18 k-points) on 4 vCPUs (Intel Xeon), summing to 2.5 min.", "UppASD, classical Heisenberg Monte Carlo temperature scan with the model's ground state (2 spins and 16 couplings per cell, supercells of some thousands of spins): 26 s on 16 vCPUs (AMD EPYC).", "Together these used 2.1 vCPU-hours."]}}